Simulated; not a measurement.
{"formula": "Y2RuAu", "space_group": "P4/mmm", "property": "orbital make-up of the electronic states", "method": {"name": "r²SCAN, with Löwdin's projections of the states", "program": "our DFT code", "known_error": "In our tests on 61 crystals, our DFT code and VASP agreed within 0.05 eV on a centre and 1 point on a share nine times in ten, but another choice of orbitals often changes a share by 10 to 60% of itself, and typically moves a centre by 0.1 eV, or by 0.3 for an early metal's d and 0.7 for a metal's p."}, "notes": ["Our DFT code projects the states on free atoms' orbitals, made orthogonal by Löwdin's method, and our own script averages over energy, so counts and shares are approximate.", "A shell's centre is the mean energy of the middle 80% of its filled states, over all its element's atoms, and its marks are the means around their 10% and 90% points. Its count includes its share of the bonds, so a formally empty shell has one too.", "Energies are from the Fermi level, and states are counted down to −12 eV, or −17 for Y 4d. A shell may have gaps between its marks, so its centre is a mean and needn't be a level. Weight in a distant band can pull a mark far out, and the centre too.", "Densities of states are of both spins, and are converged to about 5%, except beside narrow peaks and in dips. Those at the Fermi level are averaged over about 0.1 eV, so beside a steep edge they take in its tail.", "The rest of the states lies in shells that aren't named, such as most elements' outer s, or in no orbital, as between the atoms. Most metals' empty p shells aren't projected on, so their neighbours' counts and shares take in part of that weight.", "The d shell of Y is wide enough to take in part of the neighbours' states, so its weight in the filled states and at the Fermi level can be too high.", "These states are calculated without spin–orbit coupling, which would split Au 5d."], "structure": {"cell": {"a": 3.452, "c": 7.148}, "sites": [["Y", "2g", 0, 0, 0.2324], ["Ru", "1c", 0.5, 0.5, 0], ["Au", "1d", 0.5, 0.5, 0.5]], "relaxed_in": "r²SCAN", "starting_structure": "a calculated one from the Alexandria database"}, "values": {"filled_shells": {"Y 4d": {"electrons_per_atom": 2.1, "centre_eV": -2.35, "lower_mark_eV": -5.2, "upper_mark_eV": -0.6}, "Ru 4d": {"electrons_per_atom": 7.5, "centre_eV": -1.89, "lower_mark_eV": -2.9, "upper_mark_eV": -1.1}, "Au 5d": {"electrons_per_atom": 9.6, "centre_eV": -5.11, "lower_mark_eV": -5.6, "upper_mark_eV": -4.1}}, "states_at_the_fermi_level_per_eV_per_atom": 0.54, "mean_states_per_eV_per_atom_in_ranges_from_the_fermi_level": {"−1.5 to 0 eV": 0.68, "−0.3 to 0 eV": 0.49, "0 to 0.3 eV": 0.59, "0 to 1.5 eV": 0.69}, "shares_at_the_fermi_level_percent": {"Y 4d": 45, "Ru 4d": 21, "Au 5d": 3, "the rest": 30}, "states_at_the_fermi_level_per_eV_per_atom_of_its_element": {"Y 4d": 0.49, "Ru 4d": 0.46, "Au 5d": 0.075}}, "ground_state": {"method": "r²SCAN", "program": "our DFT code", "energy_above_hull_meV_per_atom": 0, "magnetic_order": "none"}, "notes_on_the_results": {"notes": ["Within 1.5 eV of the Fermi level the density of states, per eV and atom and averaged over about 0.1 eV, is highest (1.65) at the lower end of that range. Within 1.5 eV of the Fermi level it is lowest (0.24) at −0.50 eV."]}, "run_times": {"this_property": ["Our DFT code, r²SCAN single point with density of states (4 atoms, 500 k-points, 3,249-point k-mesh for the density of states): 17 s on 4 vCPUs (AMD EPYC)."]}}